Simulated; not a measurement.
{"formula": "Cd4Al6O12Te", "space_group": "I-43m", "property": "Pockels effect", "method": {"name": "r²SCAN perturbation theory for χ⁽²⁾, the Raman tensors, the Born charges and the vibrations at Γ, in a clamped cell at 0 K and at low optical frequency", "program": "The DFT code, with our own scripts for combining those by Veithen, Gonze and Ghosez's formula", "known_error": "In our tests on ten bulk crystals with gaps over 1.5 eV in r²SCAN, a main entry was typically 16% from the measured one and 0.6 to 1.3 times it, but three or four times off against films of AlN and GaN, and other entries were rougher."}, "notes": ["r is in Voigt's notation, with x, y and z along a, b and c. Symmetry gives the entries that aren't listed, and all change sign in the inverted crystal.", "Each largest value is over all polarisations of the light and directions of the field. The field's sense, which isn't given, is the one that makes r positive, and its parts' signs follow that.", "A field E changes the refractive index n by −n³rE/2.", "A direction in square brackets is a lattice vector's.", "The values leave out spin–orbit coupling.", "The remaining notes are on the crystal's structure and ground state.", "The gap in r²SCAN is typically 20 to 30% too narrow, by our tests.", "With spin–orbit coupling a gap in r²SCAN is usually too narrow, so it needn't be nearer the real one than the gap without."], "values": {"largest_r_pm_per_V": 2.17, "largest_n3r_pm_per_V": 12.9, "largest_n3r_over_the_permittivity_along_the_field_pm_per_V": 1.83, "of_the_largest_r": {"light_polarised": "along [111]", "field": "along [111]", "electrons_part_pm_per_V": 0.43, "ions_part_pm_per_V": 1.74, "clamped_permittivity_along_the_field": 7.05, "vibrations_that_give_most": [{"frequency_cm-1": 115, "part_pm_per_V": 1.28, "kinetic_energy": "58% on O, 23% on Cd and 19% on Al"}, {"frequency_cm-1": 198, "part_pm_per_V": 0.32, "kinetic_energy": "73% on O and 17% on Cd"}]}, "r_pm_per_V": {"r41": 1.88}, "electrons_parts_pm_per_V": {"r41": 0.37}, "ions_parts_pm_per_V": {"r41": 1.51}, "refractive_index": 1.813}, "structure": {"cell": {"a": 8.977}, "sites": [["Cd", "8c", 0.1799, 0.1799, 0.1799], ["Al", "12d", 0.25, 0.5, 0], ["O", "24g", 0.1436, 0.1436, 0.4207], ["Te", "2a", 0, 0, 0]], "relaxed_in": "r²SCAN", "starting_structure": "a calculated one from the Materials Project"}, "ground_state": {"method": "r²SCAN", "program": "dft", "energy_above_hull_meV_per_atom": 0, "magnetic_order": "none"}, "notes_on_the_results": {"notes": ["The electrons' response keeps r²SCAN's own gap, which is about 3.1 eV on its k-mesh, though a mesh can miss the band edges. The cell is clamped, as above its acoustic resonances, so the part that a piezoelectric strain adds is left out.", "The product n³r is largest for about the same light and field as r.", "The ratio of n³r to the clamped permittivity along the field is largest for about the same light and field as r."]}, "run_times": {"this_property": ["r²SCAN DFPT Raman tensors and χ⁽²⁾ with their ground state (23 atoms, 2×2×2 k-mesh, 3×3×3 k-mesh for the density and further k-points of its own for the field's response): 80 s on 16 vCPUs (AMD EPYC).", "r²SCAN DFPT Γ-point phonons, permittivity and Born charges with their ground state (23 atoms, 3×3×3 k-mesh, further k-points of its own for the field's response): 52 s on 16 vCPUs (AMD EPYC).", "Together these used 35 vCPU-minutes."]}}